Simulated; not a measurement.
{"formula": "YMgZn0.762Al0.238", "space_group": "P-62m", "property": "random alloy", "of": {"alloy": "YMgZn1-xAlx", "x": 0.238}, "method": {"name": "r²SCAN on a special quasirandom cell of 63 atoms, at 0 K and without the entropy of mixing", "program": "The DFT code, and icet 4.0 for the arrangement", "known_error": "We have no test on such alloys, and in our tests on eight alloys of two metals, the mixing energy missed the measured or fitted one by 17 meV per atom on average, and by 48 in Cu–Au."}, "notes": ["Neither end member was found to have moments, and the cell was calculated without spin.", "The distances are means over each shared site's 9 nearest atoms.", "Al is spread evenly over 2 kinds of site, though real atoms may prefer one.", "The formation energy is relative to hcp Y (ferromagnetic in r²SCAN, unlike the real metal; the moments lower that metal by about 40 meV per Y atom), hcp Mg, fcc Al and hcp Zn."], "values": {"mixing_energy_meV_per_atom": 7.0, "interaction_parameter_eV_per_shared_site": 0.116, "formation_energy_eV_per_atom": -0.321, "density_g_per_cm3": 4.09, "volume_Å3_per_atom": 22.92, "volume_above_vegards_law_percent": 0.0, "mean_nearest_neighbour_distances_Å": {"Y–Zn": 3.09, "Y–Al": 3.13, "Mg–Zn": 2.85, "Mg–Al": 2.85}}, "structure": {"cell": {"a": 7.538, "c": 4.192}, "sites": [["Y", "3f", 0.4159, 0, 0], ["Mg", "3g", 0.7548, 0, 0.5], [{"Zn": 0.762, "Al": 0.238}, "1a", 0, 0, 0], [{"Zn": 0.762, "Al": 0.238}, "2d", "1/3", "2/3", 0.5]], "relaxed_in": "r²SCAN", "starting_structure": "one between the relaxed YMgZn and YMgAl, both begun in the structure of YMgZn, which is a calculated one from the Materials Project"}, "ground_state": {"method": "r²SCAN", "program": "dft", "energy_above_hull_meV_per_atom": 13}, "notes_on_the_results": {"notes": ["Among measured and predicted phases the hull is of YMgZn (P-62m) and Y3Mg3ZnAl2 (P-62m), and lies 6 meV per atom below the end members in this structure, from which the mixing energy is taken.", "The mixing energy takes the end members on the cell's own k-points, and would be 7.3 meV per atom with them on their usual meshes. In our tests on small cells of metals, the k-points left errors of up to 4 meV per atom in the mixing energy.", "The structure is the supercell's average, in YMgZn's symmetry, and the atoms lie up to 0.09 Å from its sites. A learned potential took the relaxation's first steps, and DFT finished it."]}, "run_times": {"this_property": ["r²SCAN single point, 10 runs (9 atoms): from 13 s (225 k-points, light settings) to 32 s (225 k-points, spin-polarised, light settings) on 4 vCPUs (AMD EPYC), summing to 3.2 min.", "r²SCAN single point, 4 runs (18 atoms, spin-polarised, light settings): from 11 s (5×5×5 k-mesh) to 32 s (162 k-points) on 16 vCPUs (AMD EPYC), summing to 86 s.", "r²SCAN relaxation (9 atoms, 225 k-points, 6 steps): 28 s on 4 vCPUs (AMD EPYC).", "r²SCAN relaxation (9 atoms, 588 k-points, 6 steps): 18 s on 16 vCPUs (AMD EPYC).", "r²SCAN single point with band energies (9 atoms, 270 k-points, bands at 120 k-points): 14 s on 16 vCPUs (AMD EPYC).", "The learned potential PET-MAD, first guess at the structure, which DFT may not use (9 atoms): 13 s on 4 vCPUs (AMD EPYC).", "r²SCAN single point, 8 runs (9 atoms): from 9 s (200 k-points, light settings) to 68 s (504 k-points) on 4 vCPUs (AMD EPYC), summing to 3.3 min.", "r²SCAN single point (63 atoms, 72 k-points): 2.1 min on 16 vCPUs (AMD EPYC).", "r²SCAN relaxation, 3 runs (9 atoms): from 9 s (96 k-points, 2 steps) to 18 s (112 k-points, 6 steps) on 4 vCPUs (AMD EPYC), summing to 45 s.", "r²SCAN relaxation (63 atoms, 36 k-points, 7 steps): 3.9 min on 16 vCPUs (AMD EPYC).", "r²SCAN single point with band energies (9 atoms, 243 k-points, bands at 116 k-points): 9 s on 16 vCPUs (AMD EPYC).", "The learned potential PET-MAD, relaxations of the shaken end members, with the choice of their supercell (63 atoms): 24 s on 4 vCPUs (AMD EPYC).", "icet and the learned potential PET-MAD, search for a special quasirandom structure, and its relaxation to start DFT from (63 atoms): 53 s on 4 vCPUs (AMD EPYC).", "Together these used 2.8 vCPU-hours.", "Its runs, timed or not, include those on its pure end members."]}}